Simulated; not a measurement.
{"formula": "Mg3WN4", "space_group": "Pmn2_1", "property": "point defect", "of": {"defect": "Co on Mg's site", "site": ["Mg", "4b", 0.2477, 0.3312, 0.4994]}, "method": {"name": "HSE06 supercell at one k-point, with the atoms held where r²SCAN left them after a search in PBEsol, and corrected for its size", "program": "VASP 6.6.1, with our DFT code for the band gap and the permittivities, and pydefect 0.10.1 for the correction", "known_error": "Twelve levels of V to Ni in five semiconductors, none an oxide or halide, lay 0.2 eV too near the valence band on average and up to 0.75."}, "notes": ["Where Co has a partly filled d or f shell, its levels are less sure, since its structures and spins come from semilocal functionals, and a hybrid too can misplace such a shell.", "Only the nearest neighbours are listed, so longer bonds may be left out.", "The remaining notes are on the crystal's structure and ground state.", "The gap in r²SCAN is typically 20 to 30% too narrow, by our tests."], "caution": "Some of these results are doubtful; see the notes after them.", "structure": {"cell": {"a": 6.734, "b": 5.821, "c": 5.243}, "sites": [["Mg", "2a", 0, 0.1622, 0], ["Mg", "4b", 0.2477, 0.3312, 0.4994], ["W", "2a", 0, 0.8295, 0.4911], ["N", "2a", 0, 0.1361, 0.5978], ["N", "2a", 0, 0.8271, 0.1378], ["N", "4b", 0.2308, 0.6772, 0.5986]], "relaxed_in": "r²SCAN", "starting_structure": "a calculated one from the Open Quantum Materials Database"}, "values": {"host_band_gap_eV": 4.83, "stable_charges": [1, 0, -1], "transition_levels": [{"charges": "+1/0", "above_valence_band_eV": 0.99, "below_conduction_band_eV": 3.84}, {"charges": "0/-1", "above_valence_band_eV": 4.02, "below_conduction_band_eV": 0.8}]}, "ground_state": {"method": "r²SCAN", "program": "our DFT code", "energy_above_hull_meV_per_atom": 0, "magnetic_order": "none"}, "notes_on_the_results": {"notes": ["Charges from +3 to −3 were calculated, in a supercell of 64 atoms whose images lie 10.3 Å apart. There, at one mean-value k-point, away from Γ, VASP relaxed 37 defect structures with PBEsol, and then, with r²SCAN, the best at each charge that the defect held. A relaxation stops, often at its first step in the second functional, once it is predicted to gain under 4 meV more in the first or 8 meV in the second, and that gain is counted. One that runs out of steps may have up to 50 meV left. The size correction (after Kumagai and Oba) uses a static permittivity of 8.0 to 9.9 by axis. Of two sites it is on the one that is lowest at a charge of +1, by 0.06 eV in PBEsol. Its other charges were started only there, and on another site its levels may differ.", "VASP then ran HSE06 on seven of the defect's structures and on the perfect cell, with the atoms held. Those are the states that were stable in r²SCAN or might become so, with any other spin that lay lowest in PBEsol but that neither of the two could hold, and the hybrid hasn't tested any other charge. The valence-band top is the perfect cell's highest level, moved by r²SCAN's step from its k-point to the true top, and the gap of 4.8 eV is HSE06's by our DFT code. These values leave out spin–orbit coupling, which narrows the ground state's gap by 0.06 eV.", "As the Fermi level rises through the gap, the defect's charge goes from +1 to 0, then −1. (+1/0) lies 0.99 eV above the valence-band top and 3.84 eV below the conduction-band bottom. (0/−1) lies 4.02 eV above the valence-band top and 0.80 eV below the conduction-band bottom.", "Counting from the valence-band top, the study from r²SCAN's energies, in the same gap, has (+2/+1) at 0.39 eV; (+1/0) at 1.42 eV; (0/−1) at 3.67 eV; (−1/−2) at 4.78 eV.", "At a charge of +1, with four unpaired electrons and 80% of the atoms' spin on one Co, it has 4 N at 1.96 Å, where Mg had 4 N at 2.06 to 2.11 Å. At a charge of 0, with three unpaired electrons and 91% of the atoms' spin on one Co, it has 4 N at 2.03 Å, where Mg had 4 N at 2.06 to 2.11 Å. At a charge of −1, with two unpaired electrons and 95% of the atoms' spin on one Co, it has 4 N at 2.03 to 2.11 Å, where Mg had 4 N at 2.06 to 2.11 Å.", "At a charge of −2, HSE06 leaves a force of 0.7 eV/Å, net of any in the perfect cell, on an atom of a localised state that misses being stable by 0.27 eV, so that state might gain up to some tenths of an eV by relaxing.", "HSE06 often makes so wide a gap too narrow, by a few tenths of an eV or, in the widest, by over 2 eV, so levels may lie further from one edge or both than is given, and one just inside the true gap may be missed."]}, "run_times": {"this_property": ["Our DFT code, r²SCAN single point (16 atoms, 48 k-points): 9 s on 4 vCPUs (Intel Xeon 6975P-C).", "Our DFT code, HSE06 single point with band energies (16 atoms, 36 k-points, bands at 8 k-points): 68 s on 16 vCPUs (AMD EPYC).", "Our DFT code, r²SCAN single point with band energies (16 atoms, 108 k-points, bands at 4 k-points): 16 s on 4 vCPUs (Intel Xeon 6975P-C).", "Our DFT code, r²SCAN DFPT Γ-point phonons, permittivity and Born charges with their ground state (16 atoms, 48 k-points, further k-points of its own for the field's response): 95 s on 4 vCPUs (Intel Xeon Platinum 8488C).", "pydefect, finite-size charge corrections, 47 runs: 1 to 4 s each on 4 vCPUs, summing to 2.1 min.", "Its runs, timed or not, include those on the perfect crystal, and the semilocal search for the defect's structures."]}}